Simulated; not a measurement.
{"formula": "Hg2GeSiAs4", "space_group": "I-4", "property": "point defect", "of": {"defect": "Al on Si's site"}, "method": {"name": "r²SCAN+rVV10 supercell at one k-point, searched from several starting structures in PBEsol, corrected for its size, and set against HSE06's band edges", "program": "VASP 6.6.1, with our DFT code for the band edges and the permittivity, and pydefect 0.10.1 for the correction", "known_error": "Twenty-four acceptors' levels were 0.26 eV from measured ones on average, and mostly too deep; formation energies were 0.5 eV off for Schottky and Frenkel pairs, nearly all in halides, and a like calculation of neutral oxygen vacancies was 0.8 eV off; those tests had no host whose gap r²SCAN closes."}, "caution": "Some of these results are doubtful; see the notes after them.", "values": {"host_band_gap_eV": 0.09, "stable_charges": [0, -1], "transition_levels": [{"charges": "0/-1", "above_valence_band_eV": 0.04, "below_conduction_band_eV": 0.05, "kind": "shallow acceptor"}], "formation_energy_with_fermi_level_at_valence_band_top_eV": {"+1": 1.26, "0": 0.49, "-1": 0.54}, "formation_energy_with_fermi_level_in_mid_gap_eV": 0.49, "growth_for_these_energies": {"favours_the_defect": "most", "chemical_potentials_from_elements_at_0_K_eV": {"Al": -1.22, "Si": -0.31}, "in_equilibrium_with": ["the phases into which the crystal would decompose, in its place", "elemental As", "solid SiAs₂ from the Materials Project", "solid AlAs from the Materials Project"]}}, "structure": {"cell": {"a": 5.916, "c": 11.156}, "sites": [["Hg", "2a", 0, 0, 0], ["Hg", "2c", 0, 0.5, 0.25], ["Ge", "2b", 0, 0, 0.5], ["Si", "2d", 0, 0.5, 0.75], ["As", "8g", 0.2171, 0.2558, 0.6277]], "relaxed_in": "r²SCAN+rVV10", "starting_structure": "a calculated one from the Open Quantum Materials Database"}, "ground_state": {"method": "r²SCAN+rVV10", "program": "our DFT code", "energy_above_hull_meV_per_atom": 47, "magnetic_order": "none"}, "notes_on_the_results": {"notes": ["Charges from +1 to −1 were calculated, in a supercell of 48 atoms whose images lie 10.9 Å apart. There, at one mean-value k-point, away from Γ, VASP relaxed nine defect structures with PBEsol, and then, with r²SCAN+rVV10, the best at each charge that the defect held. A relaxation stops, often at its first step in the second functional, once it is predicted to gain under 4 meV more in the first or 8 meV in the second, and that gain is counted. One that runs out of steps may have up to 50 meV left. The size correction (after Kumagai and Oba) uses a static permittivity of 24, from our DFT code's perturbation theory with r²SCAN. That functional gives this crystal next to no gap, so the permittivity is a rough one, from a coarse k-mesh that avoids the points of high symmetry.", "Aligned by the mean electrostatic potential, HSE06's valence-band top lies 0.12 eV below r²SCAN+rVV10's, and its conduction-band bottom 0.05 eV below r²SCAN+rVV10's, whose gap is 0.02 eV with the supercell's settings. Since its bands meet or nearly do, r²SCAN+rVV10's edges needn't be the same states as HSE06's, so whatever rests on them is rough. Spin–orbit coupling is left out, and may narrow that gap by up to a few tenths of an eV. Unless it is said below, a deep level stays put while those edges move, so its depth changes by that edge's shift.", "The level (0/−1) is shallow: no deeper state of its hole was found by a search that began in PBEsol, and a hydrogen-like model with a calculated band mass of 1.7 free-electron masses binds it by roughly 0.04 eV. No positive state was found to be stable in the gap (though the crossing (+1/−1) lies only 0.36 eV inside the valence band).", "At a charge of −1, it has 4 As at 2.42 Å, where Si had 4 As at 2.37 Å.", "At a charge of +1 it or the atoms near it can rearrange, but the best such structure that was found misses being stable by 0.76 eV where it comes nearest: it has 4 As at 2.36 to 2.46 Å, where Si had 4 As at 2.37 Å, and lies 0.5 Å off the site, and 2 As atoms have moved 0.6 to 0.7 Å off their sites, and two As have formed a bond of 2.64 Å.", "These energies put the crystal 47 meV per atom above its competing phases of other formulas, so it is taken as level with them, which narrows the chemical potentials' range or fixes them.", "The level (0/−1) lies so near the conduction-band bottom that the charge −1 may not be stable. With so narrow a gap in r²SCAN the bands are far from parabolic, so the band mass is rough, and so is a shallow level's depth. Only the nearest neighbours are listed, so longer bonds may be left out.", "The remaining notes are on the crystal's structure and ground state.", "The ground state's bands, in r²SCAN+rVV10, touch or overlap only slightly, and that functional can close a real gap."]}, "run_times": {"this_property": ["Our DFT code, r²SCAN single point, 2 runs (8 atoms): 8 s (4×4×4 k-mesh) and 14 s (200 k-points) on 4 vCPUs (AMD EPYC).", "Our DFT code, r²SCAN single point with band energies, 5 runs (8 atoms): from 7 s (5×5×5 k-mesh, bands at 4 k-points) to 30 s (128 k-points, bands at 98 k-points) on 4 vCPUs (AMD EPYC), summing to 80 s.", "Our DFT code, r²SCAN single point with band energies (8 atoms, 128 k-points, bands at 545 k-points): 30 s on 16 vCPUs (AMD EPYC).", "Our DFT code, HSE06 single point with band energies, 4 runs (8 atoms, 75 k-points, bands at 3 k-points): 66 s to 1.8 min each on 16 vCPUs (AMD EPYC), summing to 5.3 min.", "Our DFT code, r²SCAN DFPT permittivity and Born charges with their ground state (8 atoms, 4×4×4 k-mesh): 3.0 min on 16 vCPUs (AMD EPYC).", "Our DFT code, r²SCAN DFPT Γ-point phonons with their ground state (8 atoms, 4×4×4 k-mesh): 11 min on 16 vCPUs (AMD EPYC).", "pydefect, finite-size charge corrections, 8 runs: 2 to 3 s each on 4 vCPUs (AMD EPYC), summing to 18 s.", "Its runs, timed or not, include those on the perfect crystal, and any on an element, but not those behind its hull of competing phases."]}}